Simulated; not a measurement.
{"formula": "K2Ce3S6", "space_group": "C2/m", "property": "relaxed structure and formation energy", "method": {"name": "r²SCAN+rVV10", "program": "dft", "known_error": "On compounds with a large volume per atom in our tests, it missed measured formation enthalpies by 0.06 eV per atom and volumes by 1.7% on average. Its competing phases and elements may have used any of our builds. Put on one zero, their energies agreed within 0.13 meV per atom in nine of ten, but about one magnetic run in fifty ended in another state."}, "notes": ["A learned potential took the relaxation's first steps, and DFT finished it. No distortion of lower symmetry was looked for, except any that an order of spins or orbitals brings, so the crystal may be unstable against one.", "The hull is built from a list of measured and predicted phases of these elements, in the same method. Most of those were relaxed by a learned potential and then loosely by DFT, which in a few left the potential's cell as it was.", "The states at the Fermi level are averaged over about 0.1 eV.", "A label such as Ce1 counts that element's sites, in the structure's order.", "The formation energy is relative to bcc K, fcc Ce and orthorhombic S₈.", "Our list of phases has no other structure of this formula, so none was compared.", "r²SCAN leaves the 4f electron of trivalent Ce at the Fermi level, which can make an insulator a metal. A partly filled 4f shell has several states in r²SCAN, and a calculation can end in one that is up to 0.1 eV per atom above the lowest.", "r²SCAN+rVV10 can give a metal moments that are too large, or that the real one lacks, and can choose the wrong order.", "The moment on Ce is the spin alone, without the orbital moment, which opposes the spin and is usually larger."], "caution": "Some of these results are doubtful; see the notes after them.", "values": {"formation_energy_eV_per_atom": -2.101, "energy_above_hull_meV_per_atom": 30, "cohesive_energy_eV_per_atom": 5.13, "band_gap_eV": 0.0, "states_at_fermi_level_per_eV_per_atom": 1.25, "unenhanced_sommerfeld_coefficient_mJ_per_K2_per_mol_of_atoms": 2.95, "density_g_per_cm3": 3.5, "volume_Å3_per_atom": 29.78, "magnetic_order": "ferromagnetic", "kind_of_order_is_decided_in_this_method": false, "net_moment_μB_per_formula_unit": 2.0, "dimensions_of_bonding": 3, "is_polar": false, "nearest_neighbours_Å": {"Ce–S": 2.79, "K–S": 3.23}, "neighbours": {"K": "6 S (4 at 3.23 and 2 at 3.24 Å) [KS₆ octahedron, angles 79 to 102°]", "Ce1": "6 S (2 at 2.79 and 4 at 2.82 Å) [CeS₆ octahedron, angles 84 to 96°]", "Ce2": "6 S (2 at 2.80 and 4 at 2.82 Å) [CeS₆ octahedron, angles 84 to 96°]", "S1": "3 Ce (1 at 2.79 and 2 at 2.82 Å) and 2 K at 3.24 Å", "S2": "3 Ce (1 at 2.80 and 2 at 2.82 Å) and 2 K at 3.23 Å"}, "lowest_mixture_of_other_formulas": [{"formula": "KCeS2", "space_group": "R-3m", "share_of_atoms": 0.675, "formation_energy_eV_per_atom": -2.144, "structure_is_from": "the Materials Project"}, {"formula": "Ce3S5", "space_group": "Pnma", "share_of_atoms": 0.208, "formation_energy_eV_per_atom": -2.321, "structure_is_by_analogy": true}, {"formula": "KCe2S6", "space_group": "Immm", "share_of_atoms": 0.117, "formation_energy_eV_per_atom": -1.72, "structure_is_by_analogy": true}], "energy_above_that_mixture_meV_per_atom": 30}, "structure": {"cell": {"a": 7.2, "b": 12.464, "c": 7.682, "beta": 108.09}, "sites": [["K", "4g", 0, 0.1673, 0], ["Ce", "2c", 0, 0, 0.5], ["Ce", "4h", 0, 0.3345, 0.5], ["S", "4i", 0.2626, 0, 0.2983], ["S", "8j", 0.2312, 0.1686, 0.7003]], "relaxed_in": "r²SCAN+rVV10", "before_relaxation": {"source": "a calculated one from the Alexandria database", "space_group": "C2/m", "cell": {"a": 7.23, "b": 12.518, "c": 7.815, "beta": 107.89}, "sites": [["K", "4g", 0, 0.1671, 0], ["Ce", "2c", 0, 0, 0.5], ["Ce", "4h", 0, 0.3344, 0.5], ["S", "4i", 0.2638, 0, 0.3033], ["S", "8j", 0.2296, 0.1688, 0.6957]]}}, "notes_on_the_results": {"notes": ["Through its 6 S, each Ce shares edges with 6 Ce. That count leaves out K.", "The relaxed crystal is itself among the listed phases, one from Alexandria.", "The magnetic order is undecided, since the lowest states are too close to rank with confidence."]}, "run_times": {"relaxation_and_ground_state": ["The learned potential PET-MAD, first guess at the structure, which DFT may not use (11 atoms): 10 s on 4 vCPUs (AMD EPYC).", "r²SCAN+rVV10 single point (11 atoms, 30 k-points, spin-polarised): 27 s on 4 vCPUs (Intel Xeon).", "r²SCAN+rVV10 single point, 24 runs: from 8 s (11 atoms, 160 k-points, light settings) to 80 s (22 atoms, 144 k-points, spin-polarised) on 16 vCPUs, summing to 14 min.", "r²SCAN+rVV10 relaxation (11 atoms, 5×5×5 k-mesh, spin-polarised, 5 steps): 53 s on 16 vCPUs (Intel Xeon).", "r²SCAN+rVV10 single point with band energies, 2 runs (11 atoms, 288 k-points, spin-polarised): 58 s (bands at 52 k-points) and 71 s (bands at 215 k-points) on 16 vCPUs (Intel Xeon).", "Together these used 4.7 vCPU-hours."]}}